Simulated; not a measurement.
{"material": "Ti on AlGaSb₂(110)", "family": "semiconductors under one contact", "design": {"semiconductor": "AlGaSb2", "face": "(110)", "contact": "Ti"}, "name": "Ti on AlGaSb₂(110)", "semiconductor": "AlGaSb2", "semiconductor_face": "(110)", "contact": "Ti", "contact_structure": "hcp", "contact_space_group": "P6_3/mmc", "spin": "none, so any magnetic order is left out", "terminating_element": null, "segregated_element": null, "method": "Periodic cells of alternating semiconductor and contact, each with two interfaces and its own orientation of the contact, which takes the strain. The learned potential PET-MAD chose each cell's endings and arrangement. Our DFT code then relaxed all but the semiconductor's middle in r²SCAN (PAW, 480 eV). A barrier joins r²SCAN's Fermi level to the bulk's HSE06 band edges through the electrostatic potential in that middle, with spin–orbit coupling in the valence edge. It and the interface energy are means of the cell's two interfaces. The interface energy is against the bulk semiconductor and the strained contact, whose strain energy is the learned potential's, at the chemical potentials given, which are in the middle of any range that is left free, and against the pure element for any added atoms. That with no reservoir has each cell at the potentials that favour it least, of those that the two crystals allow with the difference between the two mixed elements held as given. A relaxation has settled once its forces are under 0.12 eV/Å and the next step promises under 0.03 eV, or once they are under 0.35 eV/Å and two steps have gained under 0.03 eV.", "check_against_measurements": {"summary": "The calculated electron barriers were compared with 84 published values, for cleanly laid metals and a few silicides on 16 semiconductors, and their difference between two semiconductors under one contact was 0.42 eV off (root mean square), or 0.38 eV without two partly finished cases. Diamond, SiC, GaN and ZnO were then set aside, as their barriers had been 0.6 to 1.2 eV off in separate checks of changing the contact, and on the other eleven it was 0.30 eV off, against 0.58 eV for predicting none, with barriers that were 0.16 eV too low on average, and nearly 0.4 eV on ZnS, ZnTe and CdTe. The difference between two contacts on one III–V crystal was worse than predicting none, and so was that between two nitrides or other such compounds on Si or Ge. On Ge, counting a later comparison, six of the seven contacts that were calculated under 0.35 eV measure 0.49 to 0.60. The ordered alloys, InAs, GaSb, AlSb, AlP, BP, BAs, BeTe, CdSe, the polar faces of CdS, compound contacts on any of these but Si and Ge, hole barriers, interface energies and the effect of changing the face are unchecked.", "properties": {"electron barrier": {"bar": "missed, with an error in a change of 0.42 eV, against a bar of 0.40 and 1.50 for predicting no change, once two partly finished cases are counted", "least_change_taken_as_resolved": "0.45 eV"}}, "failed": {"a barrier's change between two contacts on one III–V crystal": "an error in a change of 0.22 eV, against a bar of 0.40 and 0.17 for predicting no change", "a barrier's change between two nitrides or other such compounds on Si or Ge": "an error in a change of 0.36 eV, against a bar of 0.40 and 0.26 for predicting no change"}}, "notes": ["every interface is clean and at 0 K; the search lets the outer 3 to 4 Å of each crystal mix, which for a reactive metal can take up most or all of the contact, as that may be only 11 Å thick", "the search is short and can miss the lowest arrangement, and the barriers have no image lowering or band bending", "the k-mesh is shifted to leave out the zone's centre, so states at a band's very edge aren't sampled; a negative barrier means that the Fermi level lies in the band, and its size is rough", "VASP supplied the band edges' small steps from the k-mesh to the true extrema, and the spin–orbit shift", "the two mixed elements' chemical potentials differ as the energies of formation of AlSb and GaSb do, or as nearly as the contact allows", "AlGaSb₂ is an ordered crystal, which stands for the alloy with equal parts", "a parent compound's calculated gap is 0.2 to 0.4 eV too narrow, so this crystal's is probably narrower than the real alloy's"], "caution": "Some of these results are doubtful; see the notes after them.", "electron_barrier_eV": 0.37, "hole_barrier_eV": 0.48, "hse06_band_gap_eV": 0.85, "interface_energy_J_per_m2": -0.2, "interface_energy_with_no_reservoir_J_per_m2": -0.17, "values_are": "means over the cells", "cells_without_a_result": 0, "barrier_standard_error_eV": 0.09, "barrier_standard_error_is": "from the difference between a cell's two interfaces", "chemical_potentials_against_the_elements_eV": {"Al": -0.3, "Ga": -0.23, "Sb": -0.23, "Ti": 0.0}, "cells": [{"contact_face": "(0001)", "contact_strains_percent": [2.3, -4.2], "area_angstrom2": 80.4, "formula": "Al18Ga22Sb40Ti77", "electron_barrier_eV": 0.45, "hole_barrier_eV": 0.4, "interface_energy_J_per_m2": -0.06, "rough_electron_barriers_at_the_semiconductors_upper_and_lower_faces_from_the_field_in_its_middle_eV": [0.66, 0.24], "k_mesh": [4, 4, 1], "largest_force_eV_per_angstrom": 0.047, "relaxation_settled": true, "thickest_mixed_layer_angstrom": 2.8, "contact_atoms": 77, "contact_atoms_over_3.6_angstrom_from_the_semiconductors": 40, "structure_from_the_learned_potential": {"lattice_angstrom": [[4.358, 6.152, 0.0], [-8.716, 6.152, 0.0], [4.386, 0.268, 44.634]], "species": ["Ti", "Ti", "Ti", "Ti", "Ti", "Ti", "Ti", "Ti", "Ti", "Ti", "Ti", "Ti", "Ga", "Ti", "Ti", "Ga", "Ti", "Ga", "Ti", "Ti", "Ti", "Ti", "Ga", "Ti", "Ti", "Ti", "Ti", "Sb", "Sb", "Sb", "Al", "Sb", "Sb", "Sb", "Al", "Al", "Sb", "Ga", "Sb", "Sb", "Ga", "Ga", "Sb", "Al", "Sb", "Al", "Sb", "Al", "Ga", "Sb", "Ga", "Sb", "Ga", "Sb", "Sb", "Al", "Sb", "Al", "Sb", "Al", "Ga", "Sb", "Ga", "Sb", "Ga", "Sb", "Sb", "Al", "Sb", "Al", "Sb", "Al", "Ga", "Sb", "Ga", "Sb", "Ga", "Sb", "Al", "Sb", "Sb", "Sb", "Al", "Al", "Sb", "Ga", "Ga", "Ga", "Sb", "Sb", "Al", "Sb", "Al", "Sb", "Sb", "Sb", "Ti", "Ti", "Sb", "Sb", "Al", "Ga", "Sb", "Ti", "Ti", "Ti", "Ti", "Ti", "Ti", "Ga", "Ti", "Ti", "Ga", "Ti", "Ti", "Ti", "Ti", "Ti", "Ti", "Ti", "Ti", "Ti", "Ti", "Ti", "Ti", "Ti", "Ti", "Ti", "Ti", "Ti", "Ti", "Ti", "Ti", "Ti", "Ti", "Ti", "Ti", "Ti", "Ti", "Ti", "Ti", "Ti", "Ti", "Ti", "Ti", "Ti", "Ti", "Ti", "Ti", "Ti", "Ti", "Ti", "Ti", "Ti", "Ti", "Ti", "Ti"], "cartesian_positions_angstrom": [[-2.577, 4.308, -16.831], [-3.444, 10.014, -16.747], [0.067, 3.233, -16.753], [-5.722, 8.238, -16.719], [-8.259, 6.618, -16.712], [-0.682, 8.723, -16.677], [2.425, 4.785, -16.656], [-0.24, 6.025, -16.622], [-5.564, 5.539, -16.59], [-3.138, 7.046, -16.613], [2.051, 7.688, -16.557], [-4.182, 4.237, -14.65], [-5.02, 9.718, -14.567], [-2.309, 8.742, -14.463], [-1.956, 5.821, -14.459], [-7.171, 5.416, -14.408], [1.327, 2.055, -14.435], [0.665, 4.747, -14.413], [-1.509, 3.054, -14.359], [3.188, 6.26, -14.332], [0.393, 7.648, -14.133], [-4.562, 7.061, -14.06], [-5.662, 4.394, -12.422], [-2.874, 4.381, -12.235], [-3.871, 9.706, -12.209], [-8.294, 6.474, -12.118], [0.136, 3.301, -12.131], [-2.234, 7.259, -12.106], [2.212, 7.67, -11.952], [-6.103, 7.926, -11.797], [-2.218, 9.169, -9.976], [-0.079, 4.844, -9.892], [-4.356, 10.98, -9.804], [-4.355, 4.518, -9.804], [-2.09, 3.042, -9.714], [2.157, 3.331, -9.684], [-2.224, 7.735, -7.694], [-4.343, 6.144, -7.646], [-6.485, 7.745, -7.648], [2.198, 7.646, -7.594], [-0.056, 6.216, -7.582], [-8.637, 6.223, -7.546], [-4.358, 4.62, -5.448], [-2.179, 9.228, -5.448], [-4.358, 10.772, -5.448], [2.179, 3.076, -5.448], [0.0, 4.62, -5.448], [-2.179, 3.076, -5.448], [-4.358, 6.152, -3.269], [-2.179, 7.684, -3.269], [4.358, 6.152, -3.269], [-6.537, 7.684, -3.269], [0.0, 6.152, -3.269], [2.179, 7.684, -3.269], [-4.358, 4.62, -1.09], [-2.179, 9.228, -1.09], [-4.358, 10.772, -1.09], [2.179, 3.076, -1.09], [0.0, 4.62, -1.09], [-2.179, 3.076, -1.09], [-4.358, 6.152, 1.09], [-2.179, 7.684, 1.09], [4.358, 6.152, 1.09], [-6.537, 7.684, 1.09], [0.0, 6.152, 1.09], [2.179, 7.684, 1.09], [-4.358, 4.62, 3.269], [-2.179, 9.228, 3.269], [-4.358, 10.772, 3.269], [2.179, 3.076, 3.269], [0.0, 4.62, 3.269], [-2.179, 3.076, 3.269], [-4.358, 6.152, 5.448], [-2.179, 7.684, 5.448], [4.358, 6.152, 5.448], [-6.537, 7.684, 5.448], [0.0, 6.152, 5.448], [2.179, 7.684, 5.448], [-2.186, 9.27, 7.577], [-4.391, 10.753, 7.612], [0.021, 4.57, 7.609], [-4.366, 4.637, 7.641], [-2.193, 3.077, 7.632], [-6.539, 9.13, 7.702], [-2.213, 7.655, 9.686], [-8.556, 6.232, 9.72], [0.002, 6.164, 9.734], [-4.51, 6.224, 9.796], [-2.147, 1.496, 9.802], [-6.546, 7.906, 10.053], [-1.934, 9.079, 11.899], [-4.253, 10.632, 11.869], [-2.289, 3.091, 11.927], [-4.372, 4.74, 12.052], [-0.328, 4.913, 12.097], [-1.659, 6.99, 13.7], [-6.478, 5.221, 13.859], [-3.904, 8.861, 13.991], [-6.493, 7.957, 13.851], [-2.208, 1.48, 14.075], [1.373, 4.527, 14.112], [-4.779, 11.495, 14.377], [-4.943, 4.038, 16.054], [-0.232, 7.333, 16.154], [0.424, 1.537, 15.985], [-2.65, 5.819, 16.133], [-5.921, 9.534, 16.215], [2.268, 6.133, 16.338], [-3.326, 10.985, 16.397], [-0.007, 4.429, 16.314], [-5.519, 6.747, 16.312], [-2.333, 2.895, 16.402], [-3.351, 8.325, 16.474], [-1.503, 8.584, 18.452], [-1.063, 5.717, 18.458], [-0.314, 0.104, 18.471], [-6.688, 7.91, 18.505], [-3.45, 4.152, 18.559], [-4.325, 9.606, 18.662], [-0.623, 2.885, 18.51], [1.655, 4.597, 18.605], [1.3, 7.445, 18.631], [-3.786, 6.883, 18.66], [-6.182, 5.184, 18.686], [0.081, 4.474, 20.884], [-0.341, 7.27, 20.875], [-3.031, 8.425, 20.901], [-5.886, 9.488, 20.942], [-2.263, 2.816, 20.94], [-5.013, 3.891, 20.87], [-3.489, 11.203, 20.944], [2.486, 6.124, 20.922], [-2.666, 5.6, 20.936], [-5.428, 6.727, 20.958], [0.47, 1.655, 20.884], [-1.066, 5.727, 23.257], [-1.448, 8.522, 23.245], [-4.254, 9.65, 23.255], [1.682, 4.61, 23.284], [-3.445, 4.061, 23.26], [-6.216, 5.15, 23.266], [-0.286, 0.146, 23.253], [1.305, 7.408, 23.249], [-3.854, 6.867, 23.293], [-6.631, 7.942, 23.262], [-0.669, 2.932, 23.269], [0.043, 4.479, 25.629], [-0.256, 7.23, 25.59], [-3.035, 8.411, 25.589], [-5.802, 9.442, 25.569], [-2.295, 2.772, 25.612], [-5.032, 3.924, 25.612], [-3.48, 11.19, 25.631], [2.531, 6.171, 25.589], [-2.654, 5.62, 25.636], [-5.454, 6.697, 25.629], [0.53, 1.686, 25.625]]}, "structure_relaxed_in_r2scan": {"lattice_angstrom": [[4.358, 6.152, 0.0], [-8.716, 6.152, 0.0], [4.382, 0.335, 44.603]], "species": ["Ti", "Ti", "Ti", "Ti", "Ti", "Ti", "Ti", "Ti", "Ti", "Ti", "Ti", "Ti", "Ga", "Ti", "Ti", "Ga", "Ti", "Ga", "Ti", "Ti", "Ti", "Ti", "Ga", "Ti", "Ti", "Ti", "Ti", "Sb", "Sb", "Sb", "Al", "Sb", "Sb", "Sb", "Al", "Al", "Sb", "Ga", "Sb", "Sb", "Ga", "Ga", "Sb", "Al", "Sb", "Al", "Sb", "Al", "Ga", "Sb", "Ga", "Sb", "Ga", "Sb", "Sb", "Al", "Sb", "Al", "Sb", "Al", "Ga", "Sb", "Ga", "Sb", "Ga", "Sb", "Sb", "Al", "Sb", "Al", "Sb", "Al", "Ga", "Sb", "Ga", "Sb", "Ga", "Sb", "Al", "Sb", "Sb", "Sb", "Al", "Al", "Sb", "Ga", "Ga", "Ga", "Sb", "Sb", "Al", "Sb", "Al", "Sb", "Sb", "Sb", "Ti", "Ti", "Sb", "Sb", "Al", "Ga", "Sb", "Ti", "Ti", "Ti", "Ti", "Ti", "Ti", "Ga", "Ti", "Ti", "Ga", "Ti", "Ti", "Ti", "Ti", "Ti", "Ti", "Ti", "Ti", "Ti", "Ti", "Ti", "Ti", "Ti", "Ti", "Ti", "Ti", "Ti", "Ti", "Ti", "Ti", "Ti", "Ti", "Ti", "Ti", "Ti", "Ti", "Ti", "Ti", "Ti", "Ti", "Ti", "Ti", "Ti", "Ti", "Ti", "Ti", "Ti", "Ti", "Ti", "Ti", "Ti", "Ti", "Ti", "Ti"], "cartesian_positions_angstrom": [[-2.562, 4.255, -16.826], [-3.511, 9.965, -16.733], [0.061, 3.188, -16.763], [-5.727, 8.145, -16.704], [-8.276, 6.562, -16.759], [-0.688, 8.645, -16.65], [2.389, 4.742, -16.677], [-0.183, 5.977, -16.605], [-5.587, 5.465, -16.555], [-3.178, 6.972, -16.596], [2.033, 7.662, -16.594], [-4.148, 4.191, -14.628], [-5.122, 9.652, -14.539], [-2.343, 8.693, -14.501], [-1.922, 5.746, -14.479], [-7.242, 5.335, -14.387], [1.248, 1.937, -14.442], [0.73, 4.676, -14.413], [-1.518, 3.025, -14.362], [3.173, 6.22, -14.338], [0.414, 7.571, -14.148], [-4.62, 7.008, -14.061], [-5.68, 4.387, -12.449], [-2.868, 4.332, -12.196], [-3.819, 9.7, -12.256], [-8.226, 6.471, -12.115], [0.102, 3.366, -12.15], [-2.287, 7.241, -12.142], [2.271, 7.646, -11.933], [-6.118, 8.032, -11.816], [-2.196, 9.282, -10.009], [-0.11, 4.879, -9.885], [-4.404, 10.97, -9.808], [-4.317, 4.598, -9.789], [-2.085, 3.034, -9.683], [2.099, 3.355, -9.649], [-2.205, 7.787, -7.718], [-4.302, 6.175, -7.616], [-6.479, 7.739, -7.64], [2.197, 7.626, -7.575], [-0.072, 6.223, -7.561], [-8.63, 6.21, -7.553], [-4.358, 4.62, -5.448], [-2.179, 9.228, -5.448], [-4.358, 10.772, -5.448], [2.179, 3.076, -5.448], [0.0, 4.62, -5.448], [-2.179, 3.076, -5.448], [-4.358, 6.152, -3.269], [-2.179, 7.684, -3.269], [4.358, 6.152, -3.269], [-6.537, 7.684, -3.269], [0.0, 6.152, -3.269], [2.179, 7.684, -3.269], [-4.358, 4.62, -1.09], [-2.179, 9.228, -1.09], [-4.358, 10.772, -1.09], [2.179, 3.076, -1.09], [0.0, 4.62, -1.09], [-2.179, 3.076, -1.09], [-4.358, 6.152, 1.09], [-2.179, 7.684, 1.09], [4.358, 6.152, 1.09], [-6.537, 7.684, 1.09], [0.0, 6.152, 1.09], [2.179, 7.684, 1.09], [-4.358, 4.62, 3.269], [-2.179, 9.228, 3.269], [-4.358, 10.772, 3.269], [2.179, 3.076, 3.269], [0.0, 4.62, 3.269], [-2.179, 3.076, 3.269], [-4.358, 6.152, 5.448], [-2.179, 7.684, 5.448], [4.358, 6.152, 5.448], [-6.537, 7.684, 5.448], [0.0, 6.152, 5.448], [2.179, 7.684, 5.448], [-2.187, 9.26, 7.589], [-4.385, 10.761, 7.613], [0.028, 4.579, 7.609], [-4.366, 4.632, 7.623], [-2.186, 3.079, 7.635], [-6.529, 9.134, 7.697], [-2.229, 7.635, 9.698], [-8.535, 6.256, 9.7], [0.006, 6.182, 9.724], [-4.518, 6.201, 9.777], [-2.136, 1.498, 9.805], [-6.531, 7.917, 10.057], [-1.949, 9.056, 11.909], [-4.232, 10.648, 11.885], [-2.3, 3.095, 11.932], [-4.397, 4.726, 12.027], [-0.328, 4.922, 12.094], [-1.678, 6.915, 13.729], [-6.539, 5.316, 13.77], [-3.805, 8.863, 14.12], [-6.41, 8.03, 13.85], [-2.288, 1.497, 14.098], [1.334, 4.56, 14.172], [-4.811, 11.509, 14.37], [-4.912, 4.026, 15.96], [-0.195, 7.284, 16.166], [0.451, 1.563, 15.976], [-2.609, 5.826, 16.166], [-5.933, 9.536, 16.299], [2.287, 6.114, 16.367], [-3.279, 11.017, 16.347], [-0.025, 4.434, 16.323], [-5.425, 6.741, 16.309], [-2.332, 2.894, 16.432], [-3.286, 8.335, 16.555], [-1.431, 8.545, 18.502], [-1.071, 5.679, 18.502], [-0.296, 0.092, 18.462], [-6.688, 7.847, 18.481], [-3.469, 4.174, 18.537], [-4.308, 9.613, 18.691], [-0.544, 2.845, 18.477], [1.653, 4.604, 18.602], [1.314, 7.443, 18.66], [-3.795, 6.85, 18.725], [-6.182, 5.156, 18.668], [0.094, 4.492, 20.897], [-0.359, 7.271, 20.867], [-2.992, 8.441, 20.898], [-5.928, 9.489, 20.948], [-2.269, 2.849, 20.917], [-4.995, 3.895, 20.854], [-3.519, 11.232, 20.915], [2.498, 6.13, 20.909], [-2.677, 5.598, 20.935], [-5.447, 6.753, 20.956], [0.446, 1.662, 20.873], [-1.06, 5.73, 23.258], [-1.433, 8.52, 23.264], [-4.245, 9.644, 23.229], [1.679, 4.615, 23.304], [-3.44, 4.057, 23.254], [-6.207, 5.144, 23.234], [-0.285, 0.146, 23.247], [1.305, 7.406, 23.229], [-3.85, 6.869, 23.282], [-6.641, 7.941, 23.226], [-0.683, 2.938, 23.255], [0.007, 4.498, 25.633], [-0.262, 7.229, 25.598], [-3.062, 8.438, 25.592], [-5.825, 9.45, 25.543], [-2.343, 2.788, 25.609], [-5.051, 3.96, 25.602], [-3.518, 11.2, 25.592], [2.512, 6.207, 25.568], [-2.652, 5.627, 25.614], [-5.519, 6.711, 25.617], [0.499, 1.709, 25.61]]}}, {"contact_face": "(10-10)", "contact_strains_percent": [4.8, -6.1], "area_angstrom2": 53.6, "formula": "Al13Ga13Sb28Ti46", "electron_barrier_eV": 0.42, "hole_barrier_eV": 0.43, "interface_energy_J_per_m2": -0.41, "rough_electron_barriers_at_the_semiconductors_upper_and_lower_faces_from_the_field_in_its_middle_eV": [0.1, 0.73], "k_mesh": [4, 4, 1], "largest_force_eV_per_angstrom": 0.031, "relaxation_settled": true, "thickest_mixed_layer_angstrom": 3.5, "contact_atoms": 46, "contact_atoms_over_3.6_angstrom_from_the_semiconductors": 21, "structure_from_the_learned_potential": {"lattice_angstrom": [[4.358, 6.152, 0.0], [-4.358, 6.152, 0.0], [0.196, -5.889, 42.499]], "species": ["Ti", "Ti", "Ti", "Ti", "Ti", "Ti", "Ti", "Ti", "Ti", "Ti", "Sb", "Ti", "Ti", "Ti", "Ti", "Ti", "Al", "Sb", "Ti", "Sb", "Ti", "Sb", "Ga", "Ga", "Al", "Al", "Sb", "Sb", "Sb", "Sb", "Ga", "Ga", "Sb", "Al", "Sb", "Al", "Ga", "Sb", "Ga", "Sb", "Sb", "Al", "Sb", "Al", "Ga", "Sb", "Ga", "Sb", "Sb", "Al", "Sb", "Al", "Ga", "Sb", "Ga", "Sb", "Al", "Al", "Sb", "Sb", "Sb", "Ga", "Ga", "Sb", "Al", "Al", "Sb", "Sb", "Sb", "Sb", "Ti", "Ti", "Ti", "Ti", "Ti", "Ga", "Ti", "Ti", "Ti", "Ti", "Ti", "Ti", "Ti", "Ti", "Ti", "Ti", "Ti", "Ti", "Ti", "Ti", "Ti", "Ti", "Ti", "Ti", "Ti", "Ti", "Ti", "Ti", "Ti", "Ti"], "cartesian_positions_angstrom": [[-2.371, 3.925, -18.537], [2.205, 6.662, -18.527], [1.976, 3.493, -18.407], [-2.584, 6.651, -17.992], [-0.054, 5.333, -17.582], [-0.09, 8.249, -17.712], [-0.337, 2.379, -17.388], [-0.415, 11.094, -17.118], [1.915, 7.832, -16.054], [-2.269, 4.636, -16.057], [-2.322, 8.477, -15.785], [1.669, 5.035, -15.288], [0.015, 0.379, -14.943], [-0.45, 6.656, -14.863], [0.15, 9.456, -14.518], [-0.521, 3.143, -14.517], [1.969, 7.296, -13.594], [-2.287, 5.176, -13.29], [-2.561, 8.412, -12.998], [3.01, 4.876, -12.788], [0.371, 4.996, -12.366], [-0.074, 7.784, -11.974], [-0.647, 2.39, -11.911], [-3.682, 6.456, -11.306], [2.1, 3.108, -10.216], [2.227, 9.062, -9.864], [-0.079, 4.659, -9.676], [0.086, 10.68, -9.595], [-2.18, 7.822, -7.77], [2.198, 7.64, -7.617], [-0.049, 6.234, -7.559], [-4.283, 6.199, -7.553], [0.0, 10.772, -5.448], [2.179, 3.076, -5.448], [0.0, 4.62, -5.448], [-2.179, 3.076, -5.448], [4.358, 6.152, -3.269], [-2.179, 7.684, -3.269], [0.0, 6.152, -3.269], [2.179, 7.684, -3.269], [0.0, 10.772, -1.09], [2.179, 3.076, -1.09], [0.0, 4.62, -1.09], [-2.179, 3.076, -1.09], [4.358, 6.152, 1.09], [-2.179, 7.684, 1.09], [0.0, 6.152, 1.09], [2.179, 7.684, 1.09], [0.0, 10.772, 3.269], [2.179, 3.076, 3.269], [0.0, 4.62, 3.269], [-2.179, 3.076, 3.269], [4.358, 6.152, 5.448], [-2.179, 7.684, 5.448], [0.0, 6.152, 5.448], [2.179, 7.684, 5.448], [2.176, 3.104, 7.56], [2.176, 9.205, 7.633], [-0.012, 4.61, 7.652], [0.007, 10.761, 7.651], [-2.179, 7.679, 9.693], [0.017, 6.165, 9.825], [4.341, 6.163, 9.822], [2.179, 7.709, 9.863], [2.171, 3.291, 11.642], [-2.182, 3.075, 12.074], [-0.074, 4.772, 12.161], [0.063, 10.918, 12.157], [-2.184, 7.694, 13.674], [2.174, 7.175, 13.9], [2.171, 4.391, 14.123], [-0.177, 2.906, 14.43], [0.167, 9.057, 14.435], [-0.2, 6.129, 14.804], [-4.164, 6.127, 14.79], [-2.182, 4.409, 15.052], [-2.184, 8.686, 16.307], [2.184, 8.441, 16.514], [2.236, 5.677, 16.562], [-2.233, 5.933, 17.042], [0.055, 10.268, 17.02], [-0.043, 4.223, 16.992], [0.001, 7.35, 17.381], [-0.001, 1.284, 17.41], [2.186, 4.033, 18.832], [2.105, 7.041, 19.208], [-2.168, 3.851, 18.934], [-2.066, 7.33, 19.214], [0.108, 11.838, 19.618], [0.048, 2.594, 19.838], [-0.094, 5.48, 19.78], [0.007, 8.889, 19.947], [2.293, 5.262, 21.382], [2.323, 8.698, 21.565], [-2.294, 5.458, 21.639], [-2.293, 8.55, 21.761], [-0.175, 0.815, 22.5], [-0.028, 4.246, 22.512], [0.193, 7.05, 22.166], [0.03, 9.932, 22.486]]}, "structure_relaxed_in_r2scan": {"lattice_angstrom": [[4.358, 6.152, 0.0], [-4.358, 6.152, 0.0], [0.254, -5.718, 42.569]], "species": ["Ti", "Ti", "Ti", "Ti", "Ti", "Ti", "Ti", "Ti", "Ti", "Ti", "Sb", "Ti", "Ti", "Ti", "Ti", "Ti", "Al", "Sb", "Ti", "Sb", "Ti", "Sb", "Ga", "Ga", "Al", "Al", "Sb", "Sb", "Sb", "Sb", "Ga", "Ga", "Sb", "Al", "Sb", "Al", "Ga", "Sb", "Ga", "Sb", "Sb", "Al", "Sb", "Al", "Ga", "Sb", "Ga", "Sb", "Sb", "Al", "Sb", "Al", "Ga", "Sb", "Ga", "Sb", "Al", "Al", "Sb", "Sb", "Sb", "Ga", "Ga", "Sb", "Al", "Al", "Sb", "Sb", "Sb", "Sb", "Ti", "Ti", "Ti", "Ti", "Ti", "Ga", "Ti", "Ti", "Ti", "Ti", "Ti", "Ti", "Ti", "Ti", "Ti", "Ti", "Ti", "Ti", "Ti", "Ti", "Ti", "Ti", "Ti", "Ti", "Ti", "Ti", "Ti", "Ti", "Ti", "Ti"], "cartesian_positions_angstrom": [[-2.309, 3.82, -18.616], [2.077, 6.55, -18.541], [1.758, 3.424, -18.528], [-2.692, 6.506, -17.964], [-0.154, 5.346, -17.513], [-0.159, 8.233, -17.85], [-0.425, 2.193, -17.4], [-0.565, 10.951, -17.091], [1.762, 7.794, -16.093], [-2.375, 4.507, -16.091], [-2.368, 8.479, -15.898], [1.538, 4.961, -15.215], [-0.058, 0.345, -15.023], [-0.577, 6.576, -14.93], [0.034, 9.401, -14.486], [-0.644, 3.081, -14.549], [1.824, 7.223, -13.616], [-2.413, 5.153, -13.337], [-2.747, 8.404, -13.106], [2.914, 4.84, -12.781], [0.263, 4.903, -12.422], [-0.286, 7.692, -12.097], [-0.815, 2.337, -11.935], [-3.801, 6.443, -11.311], [2.078, 3.119, -10.231], [2.376, 9.117, -9.782], [0.007, 4.762, -9.674], [0.122, 10.614, -9.614], [-2.186, 7.81, -7.77], [2.24, 7.639, -7.582], [-0.026, 6.268, -7.534], [-4.27, 6.159, -7.564], [0.0, 10.772, -5.448], [2.179, 3.076, -5.448], [0.0, 4.62, -5.448], [-2.179, 3.076, -5.448], [4.358, 6.152, -3.269], [-2.179, 7.684, -3.269], [0.0, 6.152, -3.269], [2.179, 7.684, -3.269], [0.0, 10.772, -1.09], [2.179, 3.076, -1.09], [0.0, 4.62, -1.09], [-2.179, 3.076, -1.09], [4.358, 6.152, 1.09], [-2.179, 7.684, 1.09], [0.0, 6.152, 1.09], [2.179, 7.684, 1.09], [0.0, 10.772, 3.269], [2.179, 3.076, 3.269], [0.0, 4.62, 3.269], [-2.179, 3.076, 3.269], [4.358, 6.152, 5.448], [-2.179, 7.684, 5.448], [0.0, 6.152, 5.448], [2.179, 7.684, 5.448], [2.185, 3.105, 7.56], [2.183, 9.2, 7.648], [-0.003, 4.619, 7.643], [0.013, 10.775, 7.651], [-2.171, 7.637, 9.656], [0.041, 6.16, 9.816], [4.332, 6.156, 9.835], [2.186, 7.722, 9.888], [2.194, 3.246, 11.582], [-2.166, 3.083, 12.126], [-0.028, 4.739, 12.124], [0.052, 10.899, 12.164], [-2.21, 7.669, 13.658], [2.176, 7.115, 13.853], [2.182, 4.335, 14.074], [-0.224, 2.888, 14.471], [0.176, 8.958, 14.46], [-0.219, 6.074, 14.713], [-4.181, 6.105, 14.8], [-2.224, 4.382, 14.985], [-2.281, 8.624, 16.34], [2.197, 8.432, 16.492], [2.03, 5.587, 16.444], [-2.048, 5.911, 16.979], [0.013, 10.294, 16.944], [-0.089, 4.012, 17.183], [0.059, 7.396, 17.412], [-0.068, 0.862, 17.428], [2.36, 4.272, 18.904], [2.196, 7.183, 19.27], [-2.332, 3.978, 18.963], [-2.117, 7.469, 19.057], [0.173, 12.013, 19.909], [0.073, 2.77, 19.741], [-0.1, 5.535, 19.607], [-0.034, 8.731, 20.014], [2.083, 5.434, 21.404], [2.358, 8.907, 21.524], [-2.061, 5.823, 21.632], [-2.375, 8.654, 21.782], [-0.24, 0.839, 22.541], [-0.054, 4.388, 22.705], [0.184, 7.389, 22.416], [0.055, 10.319, 22.2]]}}, {"contact_face": "(10-10)", "contact_strains_percent": [5.0, -6.2], "area_angstrom2": 80.4, "formula": "Al18Ga23Sb39Ti72", "electron_barrier_eV": 0.31, "hole_barrier_eV": 0.54, "interface_energy_J_per_m2": -0.38, "k_mesh": [4, 4, 1], "largest_force_eV_per_angstrom": 0.034, "relaxation_settled": true, "thickest_mixed_layer_angstrom": 3.0, "contact_atoms": 72, "contact_atoms_over_3.6_angstrom_from_the_semiconductors": 31, "structure_from_the_learned_potential": {"lattice_angstrom": [[4.358, 6.152, 0.0], [-8.716, 6.152, 0.0], [-3.565, 1.213, 43.033]], "species": ["Ti", "Ti", "Ti", "Ti", "Ti", "Ti", "Ti", "Ti", "Ti", "Ti", "Ti", "Ti", "Ti", "Ga", "Ti", "Ti", "Ti", "Ti", "Ga", "Ga", "Ti", "Ti", "Sb", "Ti", "Ti", "Ti", "Ga", "Ti", "Ti", "Ti", "Sb", "Sb", "Sb", "Al", "Sb", "Al", "Al", "Sb", "Sb", "Ga", "Sb", "Ga", "Sb", "Ga", "Sb", "Al", "Sb", "Al", "Sb", "Al", "Ga", "Sb", "Ga", "Sb", "Ga", "Sb", "Sb", "Al", "Sb", "Al", "Sb", "Al", "Ga", "Sb", "Ga", "Sb", "Ga", "Sb", "Sb", "Al", "Sb", "Al", "Sb", "Al", "Ga", "Sb", "Ga", "Sb", "Ga", "Sb", "Al", "Sb", "Al", "Al", "Sb", "Sb", "Sb", "Ga", "Sb", "Ga", "Sb", "Ga", "Al", "Al", "Sb", "Al", "Sb", "Sb", "Sb", "Sb", "Ti", "Ti", "Sb", "Ga", "Ti", "Ti", "Ti", "Ga", "Ti", "Ti", "Ti", "Ti", "Ga", "Ti", "Ti", "Ga", "Ti", "Ti", "Ti", "Ti", "Ti", "Ti", "Ti", "Ti", "Ti", "Ti", "Ti", "Ti", "Ti", "Ti", "Ti", "Ti", "Ti", "Ti", "Ti", "Ti", "Ti", "Ti", "Ti", "Ti", "Ti", "Ti", "Ti", "Ti", "Ti", "Ti", "Ti", "Ti", "Ti", "Ti", "Ti", "Ti"], "cartesian_positions_angstrom": [[1.02, 5.766, -17.195], [-3.476, 8.482, -16.883], [-0.639, 9.282, -17.158], [-1.918, 4.652, -16.98], [3.969, 6.486, -17.039], [-6.462, 7.513, -16.647], [-5.643, 10.202, -16.39], [0.197, 3.07, -16.528], [-4.408, 5.722, -16.307], [1.906, 8.255, -16.03], [-2.772, 11.011, -15.673], [-0.85, 7.006, -15.784], [-4.657, 8.277, -14.523], [-2.059, 8.834, -14.446], [1.508, 5.961, -14.494], [-4.021, 3.676, -14.337], [0.253, 0.978, -14.29], [-0.949, 4.364, -14.34], [1.597, 3.264, -14.261], [-4.971, 10.827, -13.895], [-5.493, 5.95, -13.364], [-2.858, 6.152, -14.242], [-2.127, 2.082, -13.01], [-0.596, 7.026, -12.808], [-3.118, 10.247, -12.271], [-5.777, 8.956, -11.974], [-4.939, 3.721, -11.862], [0.173, 3.41, -11.889], [2.57, 5.683, -11.74], [-2.427, 4.739, -11.856], [-7.587, 6.828, -11.594], [-3.519, 7.39, -11.844], [0.007, 5.764, -10.358], [-2.039, 9.218, -9.882], [-4.619, 10.5, -9.725], [1.496, 3.116, -9.672], [-1.396, 3.055, -9.759], [-3.862, 4.3, -9.429], [-6.616, 7.648, -7.629], [-0.017, 6.225, -7.665], [-2.2, 7.755, -7.654], [-4.351, 6.21, -7.62], [-2.111, 1.544, -7.639], [-4.393, 12.227, -7.608], [-4.358, 4.62, -5.448], [-2.179, 9.228, -5.448], [-4.358, 10.772, -5.448], [2.179, 3.076, -5.448], [0.0, 4.62, -5.448], [-2.179, 3.076, -5.448], [-4.358, 6.152, -3.269], [-2.179, 7.684, -3.269], [4.358, 6.152, -3.269], [-6.537, 7.684, -3.269], [0.0, 6.152, -3.269], [2.179, 7.684, -3.269], [-4.358, 4.62, -1.09], [-2.179, 9.228, -1.09], [-4.358, 10.772, -1.09], [2.179, 3.076, -1.09], [0.0, 4.62, -1.09], [-2.179, 3.076, -1.09], [-4.358, 6.152, 1.09], [-2.179, 7.684, 1.09], [4.358, 6.152, 1.09], [-6.537, 7.684, 1.09], [0.0, 6.152, 1.09], [2.179, 7.684, 1.09], [-4.358, 4.62, 3.269], [-2.179, 9.228, 3.269], [-4.358, 10.772, 3.269], [2.179, 3.076, 3.269], [0.0, 4.62, 3.269], [-2.179, 3.076, 3.269], [-4.358, 6.152, 5.448], [-2.179, 7.684, 5.448], [4.358, 6.152, 5.448], [-6.537, 7.684, 5.448], [0.0, 6.152, 5.448], [2.179, 7.684, 5.448], [2.166, 3.095, 7.575], [-4.359, 10.748, 7.599], [-2.16, 9.23, 7.616], [-2.196, 3.066, 7.632], [-4.353, 4.631, 7.654], [-0.013, 4.614, 7.676], [-6.578, 7.631, 9.678], [4.302, 6.124, 9.763], [-2.15, 7.683, 9.803], [-4.335, 6.182, 9.84], [-2.174, 1.559, 9.848], [0.018, 6.16, 9.876], [2.123, 3.146, 11.688], [-2.099, 9.287, 11.902], [-4.342, 10.722, 11.91], [-2.209, 3.121, 12.037], [-4.371, 4.772, 12.084], [-0.013, 4.751, 12.283], [1.811, 7.399, 13.99], [-6.387, 7.777, 13.894], [0.0, 0.233, 13.974], [2.346, 4.51, 14.153], [-1.768, 8.325, 14.334], [-2.7, 4.643, 14.409], [-0.45, 2.968, 14.677], [-5.346, 5.293, 15.033], [-0.24, 5.905, 15.037], [-4.111, 10.839, 15.841], [-3.795, 2.924, 16.145], [-2.795, 6.509, 16.164], [-4.773, 8.064, 16.207], [2.638, 6.534, 16.565], [1.224, 3.978, 16.439], [-7.469, 7.119, 16.424], [-2.153, 9.324, 16.826], [-1.413, 4.339, 16.934], [-4.601, 5.392, 17.804], [-0.865, 6.964, 17.949], [-5.45, 9.993, 18.044], [-0.141, 2.439, 18.188], [-2.945, 11.345, 18.577], [1.511, 8.281, 18.663], [-3.51, 7.976, 18.794], [0.798, 5.083, 18.871], [-6.36, 7.764, 19.215], [3.34, 6.29, 19.303], [-1.034, 9.337, 19.312], [-2.106, 4.832, 19.361], [0.006, 7.179, 20.68], [-4.336, 10.201, 20.626], [-2.761, 6.869, 21.235], [-1.034, 2.556, 20.776], [1.597, 3.713, 21.142], [-5.312, 5.639, 20.575], [-1.921, 9.553, 21.877], [2.416, 6.378, 21.915], [-5.296, 7.961, 21.848], [-3.51, 3.727, 21.439], [-0.831, 4.916, 21.846], [-7.852, 6.758, 21.401], [-0.934, 7.276, 23.353], [-5.304, 10.365, 23.246], [-4.318, 5.842, 23.344], [1.644, 8.461, 23.642], [0.159, 2.74, 23.468], [-2.772, 11.595, 23.761], [-3.414, 8.562, 23.892], [0.992, 5.398, 24.062], [-6.076, 7.964, 24.477], [-0.8, 9.698, 24.428], [-1.837, 4.778, 24.293], [3.451, 6.599, 24.631]]}, "structure_relaxed_in_r2scan": {"lattice_angstrom": [[4.358, 6.152, 0.0], [-8.716, 6.152, 0.0], [-3.45, 1.435, 42.997]], "species": ["Ti", "Ti", "Ti", "Ti", "Ti", "Ti", "Ti", "Ti", "Ti", "Ti", "Ti", "Ti", "Ti", "Ga", "Ti", "Ti", "Ti", "Ti", "Ga", "Ga", "Ti", "Ti", "Sb", "Ti", "Ti", "Ti", "Ga", "Ti", "Ti", "Ti", "Sb", "Sb", "Sb", "Al", "Sb", "Al", "Al", "Sb", "Sb", "Ga", "Sb", "Ga", "Sb", "Ga", "Sb", "Al", "Sb", "Al", "Sb", "Al", "Ga", "Sb", "Ga", "Sb", "Ga", "Sb", "Sb", "Al", "Sb", "Al", "Sb", "Al", "Ga", "Sb", "Ga", "Sb", "Ga", "Sb", "Sb", "Al", "Sb", "Al", "Sb", "Al", "Ga", "Sb", "Ga", "Sb", "Ga", "Sb", "Al", "Sb", "Al", "Al", "Sb", "Sb", "Sb", "Ga", "Sb", "Ga", "Sb", "Ga", "Al", "Al", "Sb", "Al", "Sb", "Sb", "Sb", "Sb", "Ti", "Ti", "Sb", "Ga", "Ti", "Ti", "Ti", "Ga", "Ti", "Ti", "Ti", "Ti", "Ga", "Ti", "Ti", "Ga", "Ti", "Ti", "Ti", "Ti", "Ti", "Ti", "Ti", "Ti", "Ti", "Ti", "Ti", "Ti", "Ti", "Ti", "Ti", "Ti", "Ti", "Ti", "Ti", "Ti", "Ti", "Ti", "Ti", "Ti", "Ti", "Ti", "Ti", "Ti", "Ti", "Ti", "Ti", "Ti", "Ti", "Ti", "Ti", "Ti"], "cartesian_positions_angstrom": [[1.087, 5.695, -17.059], [-3.423, 8.409, -16.786], [-0.622, 9.169, -17.15], [-1.839, 4.644, -17.005], [3.897, 6.484, -16.95], [-6.347, 7.524, -16.696], [-5.545, 10.189, -16.344], [0.161, 2.993, -16.505], [-4.38, 5.601, -16.318], [1.886, 8.276, -16.002], [-2.728, 11.012, -15.626], [-0.826, 6.984, -15.714], [-4.654, 8.277, -14.509], [-2.046, 8.804, -14.353], [1.535, 5.932, -14.445], [-4.021, 3.679, -14.304], [0.268, 0.973, -14.228], [-0.944, 4.396, -14.308], [1.6, 3.236, -14.259], [-4.929, 10.835, -13.875], [-5.532, 6.027, -13.35], [-2.867, 6.152, -14.219], [-2.092, 2.082, -12.988], [-0.534, 7.022, -12.826], [-3.081, 10.276, -12.249], [-5.76, 8.968, -11.984], [-4.917, 3.822, -11.847], [0.196, 3.46, -11.879], [2.527, 5.655, -11.733], [-2.378, 4.769, -11.829], [-7.577, 6.848, -11.54], [-3.462, 7.41, -11.827], [-0.019, 5.82, -10.351], [-2.079, 9.226, -9.875], [-4.64, 10.494, -9.726], [1.519, 3.02, -9.679], [-1.364, 3.079, -9.742], [-3.871, 4.291, -9.421], [-6.629, 7.613, -7.602], [-0.014, 6.252, -7.674], [-2.208, 7.764, -7.65], [-4.348, 6.203, -7.62], [-2.089, 1.542, -7.632], [-4.401, 12.2, -7.609], [-4.358, 4.62, -5.448], [-2.179, 9.228, -5.448], [-4.358, 10.772, -5.448], [2.179, 3.076, -5.448], [0.0, 4.62, -5.448], [-2.179, 3.076, -5.448], [-4.358, 6.152, -3.269], [-2.179, 7.684, -3.269], [4.358, 6.152, -3.269], [-6.537, 7.684, -3.269], [0.0, 6.152, -3.269], [2.179, 7.684, -3.269], [-4.358, 4.62, -1.09], [-2.179, 9.228, -1.09], [-4.358, 10.772, -1.09], [2.179, 3.076, -1.09], [0.0, 4.62, -1.09], [-2.179, 3.076, -1.09], [-4.358, 6.152, 1.09], [-2.179, 7.684, 1.09], [4.358, 6.152, 1.09], [-6.537, 7.684, 1.09], [0.0, 6.152, 1.09], [2.179, 7.684, 1.09], [-4.358, 4.62, 3.269], [-2.179, 9.228, 3.269], [-4.358, 10.772, 3.269], [2.179, 3.076, 3.269], [0.0, 4.62, 3.269], [-2.179, 3.076, 3.269], [-4.358, 6.152, 5.448], [-2.179, 7.684, 5.448], [4.358, 6.152, 5.448], [-6.537, 7.684, 5.448], [0.0, 6.152, 5.448], [2.179, 7.684, 5.448], [2.154, 3.087, 7.586], [-4.368, 10.745, 7.583], [-2.166, 9.219, 7.634], [-2.214, 3.067, 7.634], [-4.367, 4.643, 7.649], [-0.026, 4.616, 7.666], [-6.596, 7.621, 9.685], [4.28, 6.121, 9.734], [-2.174, 7.68, 9.825], [-4.351, 6.166, 9.849], [-2.217, 1.526, 9.823], [-0.029, 6.12, 9.891], [2.105, 3.108, 11.719], [-2.107, 9.29, 11.94], [-4.366, 10.72, 11.871], [-2.206, 3.057, 12.026], [-4.359, 4.751, 12.096], [-0.054, 4.698, 12.301], [1.83, 7.364, 14.001], [-6.402, 7.797, 13.952], [0.014, 0.217, 13.929], [2.286, 4.541, 14.111], [-1.737, 8.327, 14.378], [-2.628, 4.646, 14.424], [-0.452, 2.854, 14.856], [-5.246, 5.298, 15.016], [-0.259, 5.884, 15.025], [-4.167, 10.722, 15.671], [-3.78, 2.964, 16.141], [-2.798, 6.53, 16.176], [-4.795, 8.065, 16.23], [2.654, 6.481, 16.562], [1.292, 3.957, 16.46], [-7.492, 6.898, 16.414], [-2.176, 9.431, 16.874], [-1.406, 4.362, 16.975], [-4.595, 5.391, 17.839], [-0.869, 6.974, 17.932], [-5.301, 10.057, 18.007], [-0.097, 2.39, 18.158], [-2.906, 11.43, 18.694], [1.54, 8.308, 18.653], [-3.489, 8.021, 18.793], [0.803, 5.08, 18.837], [-6.296, 7.844, 19.26], [3.313, 6.306, 19.362], [-1.025, 9.344, 19.344], [-2.09, 4.885, 19.4], [0.038, 7.166, 20.622], [-4.319, 10.234, 20.604], [-2.734, 6.922, 21.237], [-1.005, 2.6, 20.747], [1.618, 3.78, 21.159], [-5.284, 5.664, 20.622], [-1.934, 9.606, 21.915], [2.435, 6.46, 21.971], [-5.26, 8.026, 21.883], [-3.514, 3.712, 21.441], [-0.849, 4.953, 21.896], [-7.828, 6.81, 21.4], [-0.852, 7.372, 23.334], [-5.223, 10.453, 23.244], [-4.248, 5.893, 23.295], [1.742, 8.572, 23.705], [0.169, 2.813, 23.453], [-2.684, 11.714, 23.774], [-3.382, 8.564, 23.942], [1.058, 5.442, 24.057], [-6.096, 8.098, 24.468], [-0.773, 9.777, 24.415], [-1.795, 4.958, 24.34], [3.517, 6.682, 24.636]]}}, {"contact_face": "(0001)", "contact_strains_percent": [-1.0, -3.2], "area_angstrom2": 107.2, "formula": "Al25Ga28Sb54Ti87", "electron_barrier_eV": 0.3, "hole_barrier_eV": 0.55, "interface_energy_J_per_m2": 0.06, "k_mesh": [4, 2, 1], "largest_force_eV_per_angstrom": 0.114, "relaxation_settled": true, "thickest_mixed_layer_angstrom": 2.6, "contact_atoms": 87, "contact_atoms_over_3.6_angstrom_from_the_semiconductors": 41, "structure_from_the_learned_potential": {"lattice_angstrom": [[-8.716, 0.0, 0.0], [-4.358, -12.304, 0.0], [3.871, -0.012, 42.257]], "species": ["Ti", "Ti", "Ti", "Ti", "Ti", "Ti", "Ti", "Ti", "Ti", "Ti", "Ti", "Ti", "Ti", "Ti", "Ti", "Ti", "Ga", "Ga", "Ga", "Ti", "Ti", "Ti", "Ti", "Ti", "Ti", "Ti", "Sb", "Ti", "Ti", "Sb", "Ti", "Ga", "Al", "Ti", "Ti", "Sb", "Sb", "Sb", "Al", "Sb", "Sb", "Sb", "Sb", "Al", "Al", "Al", "Sb", "Ga", "Ga", "Ga", "Ga", "Sb", "Sb", "Sb", "Sb", "Al", "Sb", "Al", "Sb", "Al", "Sb", "Al", "Ga", "Sb", "Ga", "Sb", "Ga", "Sb", "Ga", "Sb", "Sb", "Al", "Sb", "Al", "Sb", "Al", "Sb", "Al", "Ga", "Sb", "Ga", "Sb", "Ga", "Sb", "Ga", "Sb", "Sb", "Al", "Sb", "Al", "Sb", "Al", "Sb", "Al", "Ga", "Sb", "Ga", "Sb", "Ga", "Sb", "Ga", "Sb", "Al", "Al", "Al", "Al", "Sb", "Sb", "Sb", "Sb", "Ga", "Sb", "Ga", "Sb", "Sb", "Sb", "Ga", "Ga", "Al", "Al", "Al", "Sb", "Sb", "Al", "Sb", "Sb", "Sb", "Ti", "Sb", "Ti", "Ga", "Ga", "Sb", "Sb", "Ti", "Ti", "Sb", "Ti", "Ti", "Ti", "Ti", "Ti", "Ti", "Ti", "Ti", "Ti", "Ga", "Ti", "Ga", "Ti", "Ti", "Ti", "Ti", "Ti", "Ti", "Ti", "Ti", "Ti", "Ti", "Ti", "Ti", "Ti", "Ti", "Ti", "Ti", "Ti", "Ti", "Ti", "Ti", "Ti", "Ti", "Ti", "Ti", "Ti", "Ti", "Ti", "Ti", "Ti", "Ti", "Ti", "Ti", "Ti", "Ti", "Ti", "Ti", "Ti", "Ti", "Ti", "Ti", "Ti", "Ti", "Ti", "Ti", "Ti"], "cartesian_positions_angstrom": [[-10.109, -9.707, -16.578], [-7.078, -9.639, -16.559], [-5.718, -2.177, -16.584], [-8.572, -7.084, -16.528], [-8.625, -2.271, -16.545], [-5.694, -12.062, -16.546], [-11.531, -12.079, -16.568], [-8.598, -12.04, -16.527], [-2.739, -7.224, -16.435], [-7.199, -4.653, -16.403], [-2.762, -2.228, -16.394], [-5.724, -7.144, -16.377], [-4.255, -9.614, -16.333], [-4.311, -4.624, -16.33], [-10.17, -4.755, -16.255], [-8.57, -8.934, -14.577], [-1.211, -1.293, -14.372], [-7.161, -1.413, -14.411], [-11.483, -9.006, -14.187], [-4.096, -6.441, -14.187], [-7.16, -11.393, -14.217], [-10.081, -11.354, -14.191], [-4.383, -1.388, -14.144], [-7.108, -6.291, -14.078], [-5.87, -3.744, -14.067], [-5.736, -8.816, -14.038], [-9.92, -6.577, -13.914], [-4.2, -11.361, -13.962], [-8.804, -3.72, -13.923], [-2.994, -3.772, -13.741], [-8.413, -9.065, -12.327], [-5.724, -6.914, -12.0], [-8.608, -11.968, -12.016], [-2.129, -1.485, -11.94], [-6.433, -1.52, -11.938], [-7.327, -4.533, -11.72], [-6.014, -10.785, -11.746], [-11.16, -10.981, -11.62], [-1.899, -3.323, -10.069], [-8.658, -1.343, -9.993], [-8.799, -7.64, -9.914], [-4.227, -1.512, -9.901], [-4.465, -7.613, -9.761], [-10.976, -9.154, -9.71], [-6.612, -9.198, -9.658], [-6.574, -3.061, -9.651], [-2.148, -4.581, -7.703], [-0.012, -0.007, -7.657], [-8.738, -6.185, -7.656], [-4.376, -0.02, -7.644], [-4.33, -6.11, -7.608], [-10.917, -10.78, -7.599], [-6.562, -10.814, -7.577], [-6.539, -4.645, -7.57], [-8.716, -7.684, -5.448], [-10.896, -9.228, -5.448], [-4.358, -7.684, -5.448], [-6.537, -9.228, -5.448], [-4.358, -1.532, -5.448], [-6.537, -3.076, -5.448], [-8.716, -1.532, -5.448], [-2.179, -3.076, -5.448], [-8.716, -6.152, -3.269], [-10.896, -10.772, -3.269], [-4.358, -6.152, -3.269], [-6.537, -10.772, -3.269], [-4.358, 0.0, -3.269], [-6.537, -4.62, -3.269], [0.0, 0.0, -3.269], [-2.179, -4.62, -3.269], [-8.716, -7.684, -1.09], [-10.896, -9.228, -1.09], [-4.358, -7.684, -1.09], [-6.537, -9.228, -1.09], [-4.358, -1.532, -1.09], [-6.537, -3.076, -1.09], [-8.716, -1.532, -1.09], [-2.179, -3.076, -1.09], [-8.716, -6.152, 1.09], [-10.896, -10.772, 1.09], [-4.358, -6.152, 1.09], [-6.537, -10.772, 1.09], [-4.358, 0.0, 1.09], [-6.537, -4.62, 1.09], [0.0, 0.0, 1.09], [-2.179, -4.62, 1.09], [-8.716, -7.684, 3.269], [-10.896, -9.228, 3.269], [-4.358, -7.684, 3.269], [-6.537, -9.228, 3.269], [-4.358, -1.532, 3.269], [-6.537, -3.076, 3.269], [-8.716, -1.532, 3.269], [-2.179, -3.076, 3.269], [-8.716, -6.152, 5.448], [-10.896, -10.772, 5.448], [-4.358, -6.152, 5.448], [-6.537, -10.772, 5.448], [-4.358, 0.0, 5.448], [-6.537, -4.62, 5.448], [0.0, 0.0, 5.448], [-2.179, -4.62, 5.448], [-2.193, -3.06, 7.607], [-10.888, -9.251, 7.613], [-6.542, -3.064, 7.608], [-6.551, -9.234, 7.621], [-8.727, -7.705, 7.631], [-4.349, -7.726, 7.633], [-8.724, -1.524, 7.636], [-4.371, -1.519, 7.645], [-4.322, -6.126, 9.757], [-6.537, -4.682, 9.73], [-8.722, -6.17, 9.8], [-2.149, -4.587, 9.791], [-6.556, -10.782, 9.81], [-10.91, -10.738, 9.824], [-8.715, -0.01, 9.838], [-4.38, -0.0, 9.854], [-10.916, -8.994, 11.85], [-6.504, -3.16, 11.867], [-6.723, -9.204, 11.93], [-4.32, -1.664, 11.952], [-8.643, -1.586, 11.969], [-2.103, -3.193, 12.077], [-4.529, -7.514, 12.145], [-8.794, -7.378, 12.166], [-1.9, -5.19, 13.871], [-4.373, -9.671, 14.065], [-10.402, -10.339, 14.083], [-6.736, -7.298, 14.182], [-7.969, -0.188, 14.148], [-5.213, -0.821, 14.274], [-6.943, -10.464, 14.358], [-6.577, -4.188, 14.342], [-3.972, -7.062, 14.954], [-8.879, -4.68, 16.148], [-1.781, -2.17, 16.102], [-7.603, -2.218, 16.204], [-4.98, -11.668, 16.246], [-8.858, -9.562, 16.321], [-5.793, -8.752, 16.375], [-10.706, -12.088, 16.316], [-4.782, -2.553, 16.343], [-3.0, -4.756, 16.44], [-7.791, -12.169, 16.414], [-11.855, -9.433, 16.475], [-10.332, -7.215, 16.435], [-5.703, -5.558, 16.509], [-7.829, -7.134, 16.61], [-3.54, -6.629, 18.278], [-9.069, -1.36, 18.544], [-7.52, -3.907, 18.598], [-1.661, -3.838, 18.599], [-6.12, -1.482, 18.568], [-9.204, -11.267, 18.596], [-3.287, -1.547, 18.595], [-4.711, -4.094, 18.674], [-12.061, -11.317, 18.634], [-6.299, -11.189, 18.641], [-9.266, -6.257, 18.729], [-7.699, -8.853, 18.776], [-10.51, -8.831, 18.789], [-4.75, -8.895, 18.888], [-6.314, -6.442, 18.947], [-10.576, -12.115, 21.029], [-4.782, -12.067, 20.981], [-7.663, -2.222, 20.968], [-7.703, -12.103, 20.989], [-1.832, -2.212, 20.936], [-9.047, -4.652, 21.068], [-4.733, -2.29, 21.016], [-3.219, -4.712, 20.998], [-10.596, -7.118, 21.037], [-6.217, -4.672, 21.136], [-4.736, -7.112, 21.055], [-11.995, -9.638, 21.111], [-7.742, -7.174, 21.106], [-6.232, -9.602, 21.081], [-9.116, -9.65, 21.106], [-6.207, -1.486, 23.393], [-9.078, -1.484, 23.361], [-7.646, -3.91, 23.588], [-3.315, -1.475, 23.354], [-1.857, -3.914, 23.409], [-9.108, -6.341, 23.463], [-4.764, -3.98, 23.467], [-3.275, -6.371, 23.392], [-10.527, -8.813, 23.448], [-6.223, -6.379, 23.518], [-4.755, -8.822, 23.406], [-12.019, -11.31, 23.342], [-7.679, -8.855, 23.485], [-6.205, -11.34, 23.326], [-9.121, -11.283, 23.398]]}, "structure_relaxed_in_r2scan": {"lattice_angstrom": [[-8.716, 0.0, 0.0], [-4.358, -12.304, 0.0], [3.866, 0.016, 42.236]], "species": ["Ti", "Ti", "Ti", "Ti", "Ti", "Ti", "Ti", "Ti", "Ti", "Ti", "Ti", "Ti", "Ti", "Ti", "Ti", "Ti", "Ga", "Ga", "Ga", "Ti", "Ti", "Ti", "Ti", "Ti", "Ti", "Ti", "Sb", "Ti", "Ti", "Sb", "Ti", "Ga", "Al", "Ti", "Ti", "Sb", "Sb", "Sb", "Al", "Sb", "Sb", "Sb", "Sb", "Al", "Al", "Al", "Sb", "Ga", "Ga", "Ga", "Ga", "Sb", "Sb", "Sb", "Sb", "Al", "Sb", "Al", "Sb", "Al", "Sb", "Al", "Ga", "Sb", "Ga", "Sb", "Ga", "Sb", "Ga", "Sb", "Sb", "Al", "Sb", "Al", "Sb", "Al", "Sb", "Al", "Ga", "Sb", "Ga", "Sb", "Ga", "Sb", "Ga", "Sb", "Sb", "Al", "Sb", "Al", "Sb", "Al", "Sb", "Al", "Ga", "Sb", "Ga", "Sb", "Ga", "Sb", "Ga", "Sb", "Al", "Al", "Al", "Al", "Sb", "Sb", "Sb", "Sb", "Ga", "Sb", "Ga", "Sb", "Sb", "Sb", "Ga", "Ga", "Al", "Al", "Al", "Sb", "Sb", "Al", "Sb", "Sb", "Sb", "Ti", "Sb", "Ti", "Ga", "Ga", "Sb", "Sb", "Ti", "Ti", "Sb", "Ti", "Ti", "Ti", "Ti", "Ti", "Ti", "Ti", "Ti", "Ti", "Ga", "Ti", "Ga", "Ti", "Ti", "Ti", "Ti", "Ti", "Ti", "Ti", "Ti", "Ti", "Ti", "Ti", "Ti", "Ti", "Ti", "Ti", "Ti", "Ti", "Ti", "Ti", "Ti", "Ti", "Ti", "Ti", "Ti", "Ti", "Ti", "Ti", "Ti", "Ti", "Ti", "Ti", "Ti", "Ti", "Ti", "Ti", "Ti", "Ti", "Ti", "Ti", "Ti", "Ti", "Ti", "Ti", "Ti", "Ti"], "cartesian_positions_angstrom": [[-10.182, -9.727, -16.596], [-7.051, -9.682, -16.569], [-5.762, -2.242, -16.586], [-8.57, -7.001, -16.554], [-8.593, -2.258, -16.578], [-5.761, -12.098, -16.564], [-11.46, -12.114, -16.572], [-8.611, -11.972, -16.544], [-2.74, -7.222, -16.471], [-7.074, -4.717, -16.46], [-2.715, -2.24, -16.449], [-5.78, -7.205, -16.425], [-4.278, -9.622, -16.279], [-4.277, -4.576, -16.423], [-10.158, -4.737, -16.37], [-8.578, -8.914, -14.63], [-1.174, -1.333, -14.368], [-7.144, -1.412, -14.4], [-11.521, -8.957, -14.148], [-4.128, -6.39, -14.299], [-7.144, -11.408, -14.18], [-10.091, -11.279, -14.194], [-4.38, -1.383, -14.24], [-7.118, -6.306, -14.055], [-5.798, -3.759, -14.077], [-5.741, -8.814, -13.985], [-9.948, -6.552, -13.974], [-4.21, -11.348, -13.909], [-8.783, -3.767, -14.01], [-2.941, -3.76, -13.807], [-8.431, -9.219, -12.273], [-5.613, -6.858, -12.03], [-8.661, -12.074, -12.035], [-2.106, -1.486, -11.946], [-6.543, -1.501, -11.931], [-7.3, -4.506, -11.768], [-6.019, -10.819, -11.704], [-11.156, -10.917, -11.642], [-1.92, -3.389, -10.101], [-8.697, -1.402, -9.926], [-8.782, -7.583, -9.955], [-4.27, -1.543, -9.923], [-4.448, -7.599, -9.76], [-10.94, -9.128, -9.691], [-6.605, -9.182, -9.65], [-6.601, -3.094, -9.641], [-2.146, -4.595, -7.696], [-0.02, 0.002, -7.652], [-8.738, -6.205, -7.648], [-4.398, -0.029, -7.667], [-4.323, -6.113, -7.596], [-10.926, -10.771, -7.6], [-6.58, -10.817, -7.577], [-6.54, -4.672, -7.557], [-8.716, -7.684, -5.448], [-10.896, -9.228, -5.448], [-4.358, -7.684, -5.448], [-6.537, -9.228, -5.448], [-4.358, -1.532, -5.448], [-6.537, -3.076, -5.448], [-8.716, -1.532, -5.448], [-2.179, -3.076, -5.448], [-8.716, -6.152, -3.269], [-10.896, -10.772, -3.269], [-4.358, -6.152, -3.269], [-6.537, -10.772, -3.269], [-4.358, 0.0, -3.269], [-6.537, -4.62, -3.269], [0.0, 0.0, -3.269], [-2.179, -4.62, -3.269], [-8.716, -7.684, -1.09], [-10.896, -9.228, -1.09], [-4.358, -7.684, -1.09], [-6.537, -9.228, -1.09], [-4.358, -1.532, -1.09], [-6.537, -3.076, -1.09], [-8.716, -1.532, -1.09], [-2.179, -3.076, -1.09], [-8.716, -6.152, 1.09], [-10.896, -10.772, 1.09], [-4.358, -6.152, 1.09], [-6.537, -10.772, 1.09], [-4.358, 0.0, 1.09], [-6.537, -4.62, 1.09], [0.0, 0.0, 1.09], [-2.179, -4.62, 1.09], [-8.716, -7.684, 3.269], [-10.896, -9.228, 3.269], [-4.358, -7.684, 3.269], [-6.537, -9.228, 3.269], [-4.358, -1.532, 3.269], [-6.537, -3.076, 3.269], [-8.716, -1.532, 3.269], [-2.179, -3.076, 3.269], [-8.716, -6.152, 5.448], [-10.896, -10.772, 5.448], [-4.358, -6.152, 5.448], [-6.537, -10.772, 5.448], [-4.358, 0.0, 5.448], [-6.537, -4.62, 5.448], [0.0, 0.0, 5.448], [-2.179, -4.62, 5.448], [-2.184, -3.076, 7.634], [-10.886, -9.247, 7.623], [-6.525, -3.072, 7.619], [-6.542, -9.229, 7.628], [-8.721, -7.692, 7.62], [-4.346, -7.708, 7.627], [-8.711, -1.534, 7.626], [-4.359, -1.517, 7.636], [-4.32, -6.141, 9.775], [-6.523, -4.676, 9.75], [-8.698, -6.173, 9.794], [-2.141, -4.6, 9.831], [-6.535, -10.816, 9.784], [-10.91, -10.746, 9.832], [-8.706, -0.028, 9.824], [-4.375, 0.002, 9.835], [-10.888, -9.003, 11.863], [-6.504, -3.139, 11.894], [-6.684, -9.283, 11.921], [-4.326, -1.619, 11.96], [-8.655, -1.578, 11.974], [-2.124, -3.193, 12.135], [-4.529, -7.552, 12.148], [-8.705, -7.454, 12.109], [-1.933, -5.211, 13.881], [-4.374, -9.69, 14.085], [-10.398, -10.282, 14.116], [-6.729, -7.33, 14.235], [-7.996, -0.194, 14.151], [-5.215, -0.75, 14.276], [-6.929, -10.5, 14.383], [-6.567, -4.125, 14.385], [-3.95, -7.002, 14.918], [-8.905, -4.687, 16.12], [-1.794, -2.122, 16.062], [-7.616, -2.196, 16.329], [-4.97, -11.636, 16.253], [-8.844, -9.555, 16.334], [-5.801, -8.726, 16.363], [-10.743, -12.05, 16.345], [-4.758, -2.432, 16.372], [-3.056, -4.671, 16.396], [-7.799, -12.131, 16.517], [-11.85, -9.393, 16.499], [-10.34, -7.199, 16.385], [-5.694, -5.547, 16.496], [-7.826, -7.109, 16.669], [-3.517, -6.607, 18.245], [-9.175, -1.28, 18.551], [-7.555, -3.945, 18.577], [-1.62, -3.769, 18.571], [-6.105, -1.435, 18.628], [-9.273, -11.217, 18.62], [-3.29, -1.581, 18.611], [-4.756, -4.021, 18.642], [-12.059, -11.318, 18.656], [-6.235, -11.145, 18.672], [-9.314, -6.192, 18.713], [-7.738, -8.878, 18.809], [-10.508, -8.796, 18.825], [-4.71, -8.867, 18.86], [-6.286, -6.425, 18.947], [-10.55, -12.082, 21.045], [-4.764, -12.066, 21.0], [-7.691, -2.203, 20.981], [-7.72, -12.074, 20.96], [-1.816, -2.177, 20.985], [-9.04, -4.666, 21.05], [-4.726, -2.29, 21.027], [-3.255, -4.702, 20.953], [-10.591, -7.1, 21.0], [-6.197, -4.627, 21.081], [-4.695, -7.136, 21.038], [-12.014, -9.624, 21.094], [-7.785, -7.164, 21.031], [-6.202, -9.539, 21.077], [-9.112, -9.664, 21.119], [-6.212, -1.482, 23.361], [-9.068, -1.453, 23.379], [-7.642, -3.867, 23.45], [-3.317, -1.439, 23.314], [-1.862, -3.907, 23.339], [-9.115, -6.333, 23.471], [-4.73, -3.988, 23.472], [-3.259, -6.348, 23.357], [-10.526, -8.819, 23.448], [-6.262, -6.37, 23.449], [-4.742, -8.817, 23.436], [-12.02, -11.289, 23.343], [-7.705, -8.826, 23.466], [-6.223, -11.326, 23.284], [-9.102, -11.28, 23.472]]}}], "notes_on_the_results": {"notes": ["at electron barriers under 0.15 eV the Fermi level is inside r²SCAN's own conduction band, whose electrons may hold the barrier up", "in all of its cells the two crystals have mixed, so the interface isn't abrupt: the barrier there is that of the mixed layer found, and not of the contact's own crystal and face, and the interface energy includes the heat of that reaction, as far as this thin cell and short search let it go", "the search could add or remove atoms at the chemical potentials given, as if from a reservoir, and the interface energy includes what that gained; had the two crystals been their only source, with pure elements left over or the alloy's proportions shifted, the same cells would give −0.17 J/m², or less if those elements reacted in turn"]}, "run_times": ["structure search with the learned potential PET-MAD, 5 runs (100 to 194 atoms): 707 to 1,364 s each on 16 vCPUs (AMD EPYC).", "r²SCAN relaxation in our DFT code, 3 runs (100 to 157 atoms): 225 to 765 s each on 16 vCPUs (AMD EPYC, Intel Xeon).", "r²SCAN single point in our DFT code (157 atoms): 859 s on 60 vCPUs (Intel Xeon).", "r²SCAN single point in our DFT code (100 atoms): 144 s on 16 vCPUs (AMD EPYC).", "r²SCAN single point in our DFT code, 2 runs (152 to 194 atoms): 168 to 231 s each on 60 vCPUs (Intel Xeon).", "r²SCAN relaxation in our DFT code (194 atoms): 352 s on 60 vCPUs (AMD EPYC)."]}